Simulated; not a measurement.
{"property": "binding of a point defect to a dislocation", "host": "InP", "host_structure": "zinc-blende", "dislocation": "90° Shockley partial", "burgers_vector": "1/6⟨112⟩, 2.41 Å long", "line": "⟨110⟩", "glide_plane": "{111}", "core": "In core", "form": "glide set, with the double-period reconstruction", "defect": "In in place of P", "series": ["Substitutes for P, and its vacancy, at the 90° Shockley partial (In core; double period) in InP, by defect", "In in place of P at the dislocations of InP, by dislocation"], "definition": "The defect's energy in the perfect crystal less that at its best place found at the core, each over the same cell without it, so that a positive value means attraction. The defect is defined by the atoms added and removed, and may take any shape. The main value has the Fermi level 64% of the way up each method's own gap, which is about as near to the middle as the clean cores stay neutral in HSE06, and on each side the charge that HSE06 makes stable there, among those found. The cores' own bands keep their filling.", "cell": "A periodic cell of 576 atoms, 16.7 Å long along the line, has two straight dislocations of opposite sign, joined by a ribbon of intrinsic stacking fault. Each lies 20 Å from the nearest other, and the cell was strained to cancel its mean stress, except along the line. The two cores are chemically unlike, and can carry opposite charges, which shifts each one's electrostatic potential. One dislocation takes the defect.", "method": "Plane-wave PAW DFT in our DFT code, at 0 K, with no vibrations or spin–orbit coupling. Every run has a cutoff of 330 eV (the middle of its fade, and below the program's default for many elements) and Gaussian smearing of 0.01 eV. r²SCAN relaxed the structures, at its own lattice. The values in HSE06 and a dielectric-dependent r²SCAN hybrid (10.3% exact exchange, which is 1/ε∞ in r²SCAN) are single points on those. Each supercell's energy follows our DFT code's search for lower electronic states, magnetic ones included. The reference is a perfect supercell of 576 atoms with the same length along the line. Forces are under 0.02 eV/Å, at the k-point (¼, ¼, ¼). Charged cells have Kumagai and Oba's correction, with r²SCAN's static permittivity (a mean of 12.7), and the two cells are aligned by the potential at the atoms farthest from the cores. A charge counts only where our own test finds its carriers bound to the defect, and not spread through the cell or along a core. A carrier that only a hybrid's own relaxation would trap is missed.", "search": "At the core the learned potential PET-MAD made 66 relaxations, from unlike sites and from random leaps. At each charge of the main search another learned potential relaxed 46 starts. DFT relaxed 20 structures: the lowest of those and some sites picked for their strain or bonding, and at other charges its own lowest and some with a bond opened. The perfect crystal was searched likewise, with 19 in DFT.", "known_errors": "This kind of calculation missed its small check against measurements. In Si, r²SCAN binds neutral O 44% and neutral B 90% more strongly than measured, and neutral Au 53% more weakly, though measurements average over sites. A weaker check of sites, mostly against images of nitride alloys, passed with 9 of 10: in eight cases in GaN, AlN and diamond (four from one experiment) r²SCAN puts the solute on the observed side of the core, as its size alone would, and in GaN it picks the dislocation that gathers more Al, but not the one that gathers more Mg. Binding energies in other hosts, and the charge levels, are unchecked. In 15 repeats, a cell with 1.8 times the atoms changed r²SCAN's binding by 0.025 eV (3%) on average, and by up to 0.08 eV (20%) for a charged dopant in GaAs. In 5, a longer line changed it by 0.016 eV (1%) on average. In 29 random cases, two searches from different seeds, one twice as wide and neither with exchanges of atoms, gave main values within 0.05 eV in 25. For a vacancy and an interstitial in SiC they differed by 0.6 and 0.7 eV (19 and 66%). In 6 cases the energy at some charge differed by over 0.1 eV, so the other charges and the levels are less sure. On 67 bindings in 14 semiconductors, r²SCAN in VASP differed by 0.024 eV (2%) on average, and at most by 0.18 eV (43%), for Cu in InP. That leaves out five in which VASP ended in another spin state, and those in which it gave no value. In 58 tests of r²SCAN, PBEsol and RPBE on small cells, these settings gave forces within 0.5% of those at 600 eV with the default cores.", "charge": {"at_the_core": 0, "in_the_perfect_crystal": 0}, "binding_energy_eV": {"r²SCAN": 1.87, "HSE06": 1.98, "dielectric-dependent r²SCAN hybrid": 1.9}, "by_charge": {"+3": {"r²SCAN at the core": "5 In + 1 P at 2.80–3.23 Å, 1.0 μB, but not stable while the clean core is neutral, so the core itself may hold these carriers", "r²SCAN in the perfect crystal": "4 In at 2.85–3.06 Å, 1.0 μB, and metastable, as freeing carriers to a band gains 0.23 eV"}, "+2": {"r²SCAN at the core": "5 In + 1 P at 2.80–3.21 Å, 0.0 μB, but not stable while the clean core is neutral, so the core itself may hold these carriers", "r²SCAN in the perfect crystal": "4 In at 2.85–3.12 Å, 2.0 μB"}, "+1": {"r²SCAN at the core": "5 In at 2.76–3.13 Å, 1.0 μB", "r²SCAN in the perfect crystal": "4 In at 2.83 Å, 3.0 μB", "binding_eV": {"r²SCAN": 1.98, "HSE06": 2.06}}, "0": {"r²SCAN at the core": "5 In at 2.71–3.04 Å, 0.0 μB", "r²SCAN in the perfect crystal": "4 In at 2.74–2.77 Å, 2.0 μB", "binding_eV": {"r²SCAN": 1.87, "HSE06": 1.98}}, "−1": {"r²SCAN at the core": "not calculated", "r²SCAN in the perfect crystal": "4 In at 2.68–2.71 Å, 1.0 μB"}, "−2": {"r²SCAN at the core": "changes the other dislocation's bonds, probably by passing carriers to it", "r²SCAN in the perfect crystal": "4 In at 2.64–2.65 Å, 0.0 μB"}}, "charge_levels": {"about": "Transitions between the charges that count, in eV above the perfect crystal's valence edge, so with no shallow, hydrogen-like ones. HSE06 has only the charges that r²SCAN makes stable in or near its gap, at the core or in the crystal. The core's are given only within the window in which the clean core stays neutral, as judged by the clean array's bands and by opening a bond to trap two carriers.", "r²SCAN": {"crystal's_gap": 1.03, "in_the_perfect_crystal": {"+1/0": 0.49, "0/−1": 0.75}, "window": [0.54, 1.03], "at_the_core": {"+1/0": 0.59}, "binding_eV_with_the_Fermi_level_at_the_window's_ends": [1.93, 1.59]}, "HSE06": {"crystal's_gap": 1.36, "in_the_perfect_crystal": {"+2/+1": 0.18, "+1/0": 0.73, "0/−1": 0.97, "−1/−2": 1.29}, "window": [0.82, 1.35], "at_the_core": "none found", "binding_eV_with_the_Fermi_level_at_the_window's_ends": [1.98, 1.55]}}, "by_place": {"about": "r²SCAN's binding at each unlike place that it relaxed, with the charge 0 there and in the perfect crystal.", "columns": ["x from the core's middle (Å)", "y", "the clean site's volume (% over the crystal's)", "nearest atoms", "binding (eV)"], "rows": [[-0.3, 0.1, 0.9, "5 In at 2.71–3.04 Å, with 0 μB, for 2 in the crystal", 1.87], [-0.3, 0.1, 0.6, "5 In at 2.71–3.04 Å, with 0 μB, for 2 in the crystal", 1.8], [-4.5, -0.2, -2.9, "4 In at 2.67–2.76 Å, with 0 μB, for 2 in the crystal", 0.89], [-2.5, -3.2, 7.4, "4 In at 2.74–2.99 Å, with 0 μB, for 2 in the crystal", 0.83], [-11.2, -10.3, 0.1, "4 In at 2.73–2.78 Å", 0.02, "between the dislocations"]]}, "structures_in_r²SCAN": {"about": "Of the main states. Atoms are given in Å from the guest, with z along the line, and at the core y normal to {111}. The crystal's nearest neighbours are 2.56 Å apart. A Löwdin charge depends on its basis, and suits only a comparison of the two places.", "clean_core": {"period_ang": 8.35, "in_8.35_ang_of_line": {"rings_of_3_4_5_or_7_atoms": {"5": 4, "7": 8}, "atoms_without_their_four_usual_neighbours": {"In bonded to 1 In and 3 P": 4}}, "shortest_and_longest_bonds_ang": {"In–P": [2.5, 2.69], "In–In": [2.79, 2.79]}, "least_and_greatest_bond_angle_deg": [94, 139]}, "at_the_core": {"ang_from_the_core's_middle": 0.3, "side": "level with its middle", "clean_site's_Voronoi_volume_percent_over_the_crystal's": 0.9, "clean_site's_neighbours": {"In": 4}, "nearest_atoms": "5 In at 2.71–3.04 Å", "ang_off_its_site": 0.84, "host_atoms_that_moved_over_0.3_bonds": 1, "Lowdin_charge_e": -0.3, "moment_added_to_the_cell_muB": 0.0, "atoms": ["In 0.00 0.00 0.00", "In 0.06 -2.68 0.39", "In -0.07 0.98 2.56", "In -0.55 1.01 -2.52", "In 2.81 0.86 0.39", "In -2.88 0.87 0.45", "P -0.02 3.45 -1.82", "P 1.39 -3.52 -1.70", "P -2.45 -3.48 0.43", "P 0.94 -0.12 -4.20", "P -0.04 3.52 2.52", "In -1.12 4.26 0.32", "P -4.23 -0.07 -1.54", "P 4.23 -0.10 -1.59", "P 1.40 -3.54 2.43"]}, "in_the_perfect_crystal": {"nearest_atoms": "4 In at 2.74–2.77 Å", "ang_off_its_site": 0.02, "host_atoms_that_moved_over_0.3_bonds": 0, "Lowdin_charge_e": -0.16, "moment_added_to_the_cell_muB": 2.0, "guest's_Hirshfeld_moment_muB": 0.51, "relaxation_volume_from_the_cell's_pressure_ang3": 18.3, "atoms": ["In 0.00 0.00 0.00", "In 2.55 0.99 0.12", "In -0.09 -2.74 -0.11", "In -1.35 0.83 -2.27", "In -1.24 1.00 2.27", "P 3.60 0.03 -2.05", "P 1.17 -3.41 2.05", "P -1.23 3.40 -2.09", "P -3.62 0.02 2.09", "P -0.01 -0.01 -4.25", "P 0.01 0.01 4.25", "P 1.21 -3.48 -2.16", "P 3.69 0.02 2.16", "P 2.45 3.53 0.02", "P -2.51 -3.49 -0.02", "P -1.23 3.53 2.14", "P -3.74 -0.01 -2.14"]}}, "run_times": ["r²SCAN relaxation of the host alone in the dipole's cell, with a search for lower electronic states, in our DFT code (576 atoms): 53 s on one H100.", "a search of a defect's sites and shapes, with the learned potential PET-MAD, 2 runs (576 atoms): 239 to 276 s each on 16 vCPUs (AMD EPYC, Intel Xeon).", "r²SCAN relaxation of the defect in the dipole's cell, with a search for lower electronic states, in our DFT code, 20 runs (576 atoms): 54 to 772 s each on one H100.", "relaxations with a learned potential, and not DFT, 11 runs (576 atoms): 6 to 13 s each on one shared H100.", "r²SCAN relaxation of the host after the guest has left, in the dipole's cell, with a search for lower electronic states, in our DFT code, 4 runs (576 atoms): 64 to 66 s each on one H100.", "HSE06 single point of the defect in the dipole's cell, with a search for lower electronic states, in our DFT code, 4 runs (576 atoms): 121 to 133 s each on one H100.", "HSE06 single point of the host alone in the dipole's cell, with a search for lower electronic states, in our DFT code (576 atoms): 114 s on one H100.", "r²SCAN relaxation of carriers that the clean core traps, in the dipole's cell, with a search for lower electronic states, in our DFT code (576 atoms): 54 s on one H100.", "HSE06 single point of carriers that the clean core traps, in the dipole's cell, with a search for lower electronic states, in our DFT code (576 atoms): 113 s on one H200.", "r²SCAN relaxation of carriers that the clean core traps, in the dipole's cell, with a search for lower electronic states, in our DFT code (576 atoms): 85 s on one H200.", "dielectric-dependent r²SCAN hybrid single point of the defect in the dipole's cell, with a search for lower electronic states, in our DFT code (576 atoms): 159 s on one H100.", "dielectric-dependent r²SCAN hybrid single point of the host alone in the dipole's cell, with a search for lower electronic states, in our DFT code (576 atoms): 139 s on one H200.", "r²SCAN relaxation of the host alone in the perfect supercell, with a search for lower electronic states, in our DFT code (576 atoms): 46 s on one H100.", "r²SCAN relaxation of the defect in the perfect supercell, with a search for lower electronic states, in our DFT code, 13 runs (576 atoms): 78 to 711 s each on one H200.", "r²SCAN relaxation of the defect in the perfect supercell, with a search for lower electronic states, in our DFT code, 6 runs (576 atoms): 54 to 190 s each on one H100.", "HSE06 single point of the defect in the perfect supercell, with a search for lower electronic states, in our DFT code, 2 runs (576 atoms): 122 to 138 s each on one H200.", "HSE06 single point of the host alone in the perfect supercell, with a search for lower electronic states, in our DFT code (576 atoms): 111 s on one H200.", "HSE06 single point of the defect in the perfect supercell, with a search for lower electronic states, in our DFT code, 4 runs (576 atoms): 115 to 144 s each on one H100.", "dielectric-dependent r²SCAN hybrid single point of the defect in the perfect supercell, with a search for lower electronic states, in our DFT code (576 atoms): 201 s on one H100.", "dielectric-dependent r²SCAN hybrid single point of the host alone in the perfect supercell, with a search for lower electronic states, in our DFT code (576 atoms): 148 s on one H200."]}